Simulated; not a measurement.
{"case": "Te in place of As at the interface of Au(001) on GaAs(001)", "method": "The results below are calculated by density functional theory, and not measured. Each follows the name of its functional. The learned potential PET-MAD relaxed 54 starting structures. From its lowest and displacements of the best, r²SCAN in our DFT code (PAW, 500 eV, Gaussian smearing of 0.1 eV) relaxed 12 to 0.02 eV/Å on a shifted 3×3 k-mesh, and gave the listed sites' values on 5×5. The slab has a dipole correction. Its two ends are held, at the distance that PET-MAD's relaxation or else the clean cell gave, unless r²SCAN's stress across it was over 0.3 GPa and so reset that. HSE06, also in our DFT code, ran on the whole cell at r²SCAN's structures. Its value is its difference from r²SCAN on 2×2, added to r²SCAN's. Taking that on 2×2 with another shift instead moves the energies and shifts that are given by up to 0.04 eV. For 3 of HSE06's sites our DFT code warned that a state with a gap or unpaired electrons might lie lower, which wasn't pursued. Band edges are the bulk crystal's in the same functional, placed in the cell by the potential at its atoms. For the lower density, only each region's lowest site, and any undistorted rival of a distorted one, were relaxed again by r²SCAN in a wider cell, with spin where they had it and values on 3×3. The meshes leave a change of under about 0.03 eV between the densities unresolved. A site has spin only where a moment is given. Nothing has spin–orbit coupling.", "check_against_measurements": "Too few measurements were found to check this method on compounds: r²SCAN missed 5 measured shifts of the barrier, all but one by hydrogen at an unknown density, by 0.06 eV (root mean square), against 0.14 eV for guessing no change. At contacts on Si and Ge the same method failed its checks of both segregation energies and shifts. No measurement tested a segregation or partition energy at a contact on a compound, which site is lowest, the barriers themselves, or any value in HSE06 or at the lower density.", "numerical_checks": "In 24 cases at contacts, r²SCAN single points in VASP came within 0.08 eV of our DFT code's for one segregation energy each and any shift, and a finer k-mesh moved those by up to 0.04 eV. A longer search found no lower site for that energy but for a form of Se in Si that only a dense sheet can take. A slab thinner by a fifth moved four dopants' energies at one contact by up to 0.07 eV from the semiconductor's interior and 0.13 eV from the metal's.", "limits": "This is one ordered interface at 0 K, with one dopant atom in each cell. It has no steps, dislocations, vacancies, clusters or second phases, which can dominate a real sample, and nothing tests whether so much of the dopant would dissolve.", "interface": "Calculated figures here are r²SCAN's, unless another method is named. Au (fcc, space group Fm-3m, with a = 4.12 Å before straining) is laid with its (001) face on GaAs(001), and its [1 0 0] direction along the semiconductor's [1 1 0]. The semiconductor has r²SCAN's own lattice, and the contact is strained to fit it, by −2.8% both along that direction and across it. That leaves it under a mean compression of 1.8 GPa, which a relaxed film lacks. That stress raises a dopant's energy inside the contact by about 0.06 eV for each 5 Å³ that it adds, and does the opposite for one that shrinks the crystal. This orientation was picked because it fits a small cell, and needn't be the one in which a real film grows. The GaAs ends in a plane of 4 Ga. The next plane has 8 Au, and the one over it 8 Au. The bonds from the semiconductor to the contact, up to 1.2 times the sum of the covalent radii, are 16 Ga–Au of 2.57 to 2.83 Å. The slab has 30 Å of the semiconductor under 15 Å of the contact. The contact's far face is held on the strained crystal's sites, and is bare. Hydrogen closes 6 of the 8 bonds of the semiconductor's far face, and lone pairs fill the rest. The learned potential PET-MAD searched over where each crystal ends and how the two lie, with single atoms of Au added or removed, and r²SCAN relaxed 10 of its lowest structures. The lowest of those was taken, with chemical potentials in the middle of their range. Short anneals with that potential then found no lower arrangement of the same atoms. The search may have missed a lower structure, and kept only abrupt ones, so any mixing or further reaction of the two crystals is left out. The structure wasn't compared with a measured one.", "definitions": "The segregation energy is that of the cell with Te on the lowest site found at the interface, less that with it on the lowest found in one side's interior, both in place of As. It is negative where the dopant prefers the interface, which reaches from about 5.4 Å under the boundary to 4.3 Å over it. The boundary is the height at which GaAs, below, meets Au. The energies in sites count from that lowest site at the interface. Every cell is neutral and has one dopant, so in an interior too the dopants form a sheet. Its carriers can pass to the other side, 1 to 2 nm away, so that reference isn't a bulk crystal's at a set Fermi level. The shift is the doped cell's barrier for electrons less the clean cell's, from the electrostatic potential at the deep atoms of each side, so that it includes any band bending in the first 1 to 2 nm. The barrier for holes changes by as much the other way. A barrier lies between the Fermi level and a band edge of bulk GaAs, and is negative where the Fermi level is in that band. It wasn't tried in place of Ga or Au or as an interstitial, where it may lie lower.", "warnings": ["HSE06 had a coarse k-mesh here, on which other contacts' shifts were up to about 0.1 eV off.", "Inside GaAs the dopant trades some charge with Au, which lowers that reference by an amount that depends on its depth and density.", "Some of these results are doubtful; see the notes after them."], "dopant_density_in_1e14_per_cm2": 1.56, "segregation_energy_eV": {"from the interior of GaAs": {"r2SCAN": -1.05, "HSE06": -1.11}}, "electron_barrier_shift_eV": {"r2SCAN": -0.31, "HSE06": -0.36}, "lowest_site_at_the_interface": {"relaxed_in": "r2SCAN", "place": "the second atomic layer of GaAs", "sort": "in place of As", "height_over_the_boundary_A": -2.4, "neighbours": "4 Ga at 2.66 to 2.76 Å", "replaces_atom": 81}, "barriers_eV": {"r2SCAN": {"clean": {"for electrons": 0.6, "for holes": 0.36}, "doped": {"for electrons": 0.29, "for holes": 0.67}}, "HSE06": {"clean": {"for electrons": 0.84, "for holes": 0.51}, "doped": {"for electrons": 0.48, "for holes": 0.87}}}, "at_a_lower_density_in_r2SCAN": {"dopant_density_in_1e14_per_cm2": 0.78, "segregation_energy_eV": {"from the interior of GaAs": -0.77}, "electron_barrier_shift_eV": -0.14, "neighbours_at_the_interface": "4 Ga at 2.67 to 2.75 Å"}, "sites": [{"relaxed_in": "r2SCAN", "place": "the interior of GaAs", "sort": "in place of As", "height_over_the_boundary_A": -16.5, "neighbours": "4 Ga at 2.68 to 2.69 Å", "replaces_atom": 38, "counts_as_the_interface": false, "energy_eV": {"r2SCAN": 1.05, "HSE06": 1.11}, "raises_the_upper_ends_levels_against_the_lowers_by_eV": {"r2SCAN": 1.18}}, {"relaxed_in": "r2SCAN", "place": "the eighth atomic layer of GaAs", "sort": "in place of As", "height_over_the_boundary_A": -10.9, "neighbours": "4 Ga at 2.66 to 2.70 Å", "replaces_atom": 42, "counts_as_the_interface": false, "energy_eV": {"r2SCAN": 0.81}, "raises_the_upper_ends_levels_against_the_lowers_by_eV": {"r2SCAN": 1.16}}, {"relaxed_in": "r2SCAN", "place": "the fourth atomic layer of GaAs", "sort": "in place of As", "height_over_the_boundary_A": -5.2, "neighbours": "4 Ga at 2.66 to 2.71 Å", "replaces_atom": 79, "counts_as_the_interface": true, "energy_eV": {"r2SCAN": 0.34, "HSE06": 0.32}, "electron_barrier_shift_eV": {"r2SCAN": -0.77, "HSE06": -0.86}}, {"relaxed_in": "r2SCAN", "place": "the second atomic layer of GaAs", "sort": "in place of As", "height_over_the_boundary_A": -2.4, "neighbours": "4 Ga at 2.66 to 2.76 Å", "replaces_atom": 81, "counts_as_the_interface": true, "energy_eV": {"r2SCAN": 0.0, "HSE06": 0.0}, "electron_barrier_shift_eV": {"r2SCAN": -0.31, "HSE06": -0.36}}], "change_in_an_electrons_potential_energy": {"about": "In r²SCAN, with the dopant on that lowest site: the median over the other atoms in slices of 4 Å, against the deep atoms of GaAs.", "height_over_the_boundary_A": [-30, -27, -22, -18, -14, -10, -6, -2, 2, 6, 11, 14, 16], "eV": [0.0, 0.0, 0.0, 0.0, 0.0, 0.0, -0.01, 0.13, 0.3, 0.31, 0.31, 0.31, 0.31]}, "structures": {"about": "Cartesian positions in Å, both relaxed in r²SCAN. The doped one has the lowest site at the interface, and began from PET-MAD's relaxed structure. Atoms count from 1.", "cell": [[8.0141, 0.0, 0.0], [0.0, 8.0141, 0.0], [0.0, 0.0, 60.9699]], "boundary_z": 38.3, "held_atoms": [1, 2, 8, 9, 15, 16, 22, 23, 29, 30, 31, 32, 33, 34, 129, 130, 133, 134, 137, 138, 141, 142, 145, 146, 149, 150, 153, 154, 157, 158], "clean": ["As 2.002 0.054 7.325", "Ga 4.181 4.024 8.930", "As 4.007 6.022 10.343", "Ga 6.010 1.982 11.761", "As 6.010 4.006 13.163", "Ga 0.009 0.000 14.596", "As 0.000 2.004 16.013", "As 2.003 3.873 7.712", "Ga 3.833 0.016 8.931", "As 4.007 2.015 10.343", "Ga 6.010 6.030 11.763", "As 6.010 0.000 13.194", "Ga 8.005 4.007 14.596", "As 0.000 6.011 16.013", "As 6.010 7.877 7.713", "Ga 7.840 4.024 8.930", "As 0.000 6.022 10.344", "Ga 2.003 2.022 11.762", "As 2.003 4.006 13.194", "Ga 3.998 0.000 14.596", "As 4.007 2.004 16.013", "As 6.011 4.055 7.324", "Ga 0.173 0.016 8.931", "As 0.000 2.015 10.343", "Ga 2.003 5.989 11.761", "As 2.003 8.013 13.163", "Ga 4.016 4.007 14.596", "As 4.007 6.011 16.013", "H 2.001 6.561 7.197", "H 2.002 4.654 6.429", "H 2.003 2.505 7.078", "H 6.011 6.508 7.080", "H 6.011 0.641 6.428", "H 6.010 2.547 7.205", "Ga 2.003 6.008 17.431", "As 2.003 0.000 18.847", "Ga 4.008 4.007 20.266", "As 4.007 6.011 21.684", "Ga 6.011 2.003 23.102", "As 6.011 4.007 24.519", "Ga 0.001 0.000 25.937", "As 0.001 2.003 27.355", "Ga 2.004 6.010 28.773", "As 2.004 -0.001 30.191", "Ga 4.008 4.006 31.610", "Ga 2.003 2.006 17.431", "As 2.004 4.007 18.851", "Ga 4.006 0.000 20.266", "As 4.007 2.003 21.684", "Ga 6.011 6.011 23.102", "As 6.011 0.000 24.520", "Ga 0.000 4.007 25.937", "As 0.001 6.010 27.355", "Ga 2.004 2.003 28.773", "As 2.004 4.006 30.191", "Ga 4.008 -0.001 31.610", "Ga 6.010 6.013 17.431", "As 6.011 0.000 18.851", "Ga 8.013 4.007 20.266", "As 0.000 6.011 21.684", "Ga 2.004 2.004 23.102", "As 2.004 4.007 24.520", "Ga 4.007 0.000 25.937", "As 4.008 2.003 27.355", "Ga 6.011 6.010 28.773", "As 6.011 -0.001 30.191", "Ga 0.001 4.006 31.610", "Ga 6.010 2.001 17.431", "As 6.011 4.007 18.847", "Ga 0.001 0.000 20.266", "As 0.000 2.003 21.684", "Ga 2.004 6.010 23.102", "As 2.004 0.000 24.519", "Ga 4.008 4.007 25.937", "As 4.008 6.010 27.355", "Ga 6.011 2.003 28.773", "As 6.011 4.006 30.191", "Ga 0.001 -0.001 31.610", "As 4.008 6.010 33.026", "Ga 6.011 2.003 34.445", "As 6.012 4.006 35.867", "Ga 0.001 -0.001 37.351", "Au 2.005 6.009 41.443", "Au 0.002 6.008 43.609", "Au 6.013 6.006 45.769", "Au 0.002 4.005 41.395", "Au 6.013 4.004 43.588", "Au 4.010 4.002 45.781", "Au 4.009 2.002 38.977", "Au 2.005 4.005 39.336", "As 4.008 2.003 33.026", "Ga 6.011 6.010 34.445", "As 6.012 -0.001 35.867", "Ga 0.001 4.006 37.351", "Au 2.005 2.002 41.443", "Au 0.002 2.001 43.609", "Au 6.013 1.999 45.769", "Au 0.002 -0.002 41.394", "Au 6.013 8.011 43.588", "Au 4.010 8.010 45.781", "Au 4.008 6.009 38.977", "Au 2.005 -0.001 39.336", "As 0.001 6.010 33.026", "Ga 2.004 2.003 34.445", "As 2.005 4.006 35.867", "Ga 4.008 -0.001 37.351", "Au 6.012 6.009 41.443", "Au 4.009 6.008 43.609", "Au 2.006 6.006 45.769", "Au 4.009 4.005 41.395", "Au 2.006 4.004 43.588", "Au 0.003 4.002 45.781", "Au 0.001 2.002 38.977", "Au 6.012 4.006 39.336", "As 0.001 2.003 33.026", "Ga 2.004 6.010 34.445", "As 2.005 -0.001 35.867", "Ga 4.008 4.006 37.351", "Au 6.012 2.002 41.443", "Au 4.009 2.001 43.609", "Au 2.006 1.999 45.769", "Au 4.009 -0.002 41.395", "Au 2.006 8.011 43.588", "Au 0.003 8.010 45.781", "Au 0.002 6.009 38.977", "Au 6.012 -0.002 39.336", "Au 0.004 6.004 47.958", "Au 6.015 6.003 50.132", "Au 4.014 6.002 52.306", "Au 2.021 6.002 54.470", "Au 6.014 4.000 47.972", "Au 4.012 3.999 50.143", "Au 2.011 3.998 52.306", "Au 0.017 3.998 54.470", "Au 0.004 1.997 47.958", "Au 6.015 1.995 50.132", "Au 4.014 1.995 52.306", "Au 2.021 1.995 54.470", "Au 6.014 8.007 47.972", "Au 4.012 8.006 50.143", "Au 2.011 8.005 52.306", "Au 0.017 8.005 54.470", "Au 4.011 6.004 47.958", "Au 2.008 6.003 50.132", "Au 0.007 6.002 52.306", "Au 6.028 6.002 54.470", "Au 2.007 4.000 47.972", "Au 0.005 3.999 50.143", "Au 6.018 3.998 52.306", "Au 4.024 3.998 54.470", "Au 4.011 1.997 47.958", "Au 2.008 1.995 50.132", "Au 0.007 1.995 52.306", "Au 6.028 1.995 54.470", "Au 2.007 8.007 47.972", "Au 0.005 8.006 50.143", "Au 6.018 8.005 52.306", "Au 4.024 8.005 54.470"], "doped": ["As 2.002 0.054 7.107", "Ga 4.181 4.024 8.713", "As 4.007 6.022 10.127", "Ga 6.010 1.982 11.544", "As 6.010 4.006 12.947", "Ga 0.008 0.000 14.380", "As -0.001 2.004 15.798", "As 2.003 3.873 7.494", "Ga 3.833 0.016 8.713", "As 4.006 2.015 10.126", "Ga 6.010 6.030 11.546", "As 6.010 0.000 12.978", "Ga 8.005 4.007 14.380", "As -0.001 6.011 15.798", "As 6.010 7.877 7.495", "Ga 7.840 4.024 8.713", "As -0.001 6.022 10.127", "Ga 2.003 2.022 11.546", "As 2.003 4.006 12.978", "Ga 3.998 0.000 14.380", "As 4.006 2.004 15.798", "As 6.011 4.055 7.106", "Ga 0.173 0.016 8.714", "As 0.000 2.016 10.126", "Ga 2.003 5.989 11.545", "As 2.003 8.013 12.947", "Ga 4.015 4.007 14.380", "As 4.007 6.011 15.798", "H 2.001 6.561 6.979", "H 2.002 4.654 6.211", "H 2.003 2.505 6.861", "H 6.011 6.508 6.863", "H 6.011 0.641 6.210", "H 6.010 2.547 6.987", "Ga 2.003 6.008 17.215", "As 2.003 0.000 18.631", "Ga 4.007 4.007 20.053", "As 4.006 6.011 21.470", "Ga 6.010 2.001 22.887", "As 6.010 4.006 24.301", "Ga -0.001 -0.001 25.728", "As -0.004 2.006 27.143", "Ga 2.003 5.999 28.554", "As 2.003 -0.002 29.951", "Ga 4.008 4.006 31.412", "Ga 2.003 2.006 17.216", "As 2.003 4.007 18.636", "Ga 4.005 0.000 20.051", "As 4.006 2.002 21.470", "Ga 6.010 6.012 22.887", "As 6.010 -0.001 24.308", "Ga -0.004 4.006 25.721", "As -0.004 6.006 27.142", "Ga 2.003 2.011 28.554", "As 2.003 4.006 29.988", "Ga 3.988 -0.001 31.384", "Ga 6.010 6.013 17.216", "As 6.010 0.000 18.636", "Ga 8.013 4.007 20.053", "As 0.000 6.011 21.470", "Ga 2.003 2.003 22.889", "As 2.002 4.007 24.307", "Ga 4.007 -0.001 25.727", "As 4.009 2.006 27.142", "Ga 6.009 6.009 28.567", "As 6.010 -0.001 29.985", "Ga -0.002 4.006 31.411", "Ga 6.010 2.001 17.216", "As 6.010 4.007 18.633", "Ga 0.001 0.000 20.051", "As 0.000 2.002 21.470", "Ga 2.003 6.010 22.889", "As 2.003 0.000 24.309", "Ga 4.010 4.006 25.721", "As 4.009 6.006 27.142", "Ga 6.010 2.002 28.567", "As 6.010 4.006 29.990", "Ga 0.019 -0.001 31.383", "As 3.976 6.022 32.817", "Ga 6.010 1.847 34.160", "Te 6.013 4.005 35.718", "Ga 0.016 -0.002 37.272", "Au 2.010 6.017 41.439", "Au 0.001 6.012 43.595", "Au 6.016 6.008 45.760", "Au -0.004 4.006 41.400", "Au 6.017 4.005 43.581", "Au 4.012 4.003 45.782", "Au 4.024 1.981 38.907", "Au 2.011 4.009 39.393", "As 3.975 1.990 32.817", "Ga 6.010 6.164 34.163", "As 6.013 -0.001 35.751", "Ga 0.194 4.007 37.394", "Au 2.011 1.995 41.438", "Au 0.001 1.997 43.595", "Au 6.016 1.997 45.761", "Au 0.004 -0.001 41.359", "Au 6.017 8.011 43.566", "Au 4.014 8.010 45.777", "Au 4.026 6.031 38.906", "Au 2.010 -0.003 39.315", "As 0.029 6.022 32.817", "Ga 2.002 1.978 34.303", "As 2.005 4.005 35.692", "Ga 3.996 -0.001 37.270", "Au 6.017 6.014 41.402", "Au 4.018 6.012 43.594", "Au 2.009 6.007 45.759", "Au 4.024 4.006 41.401", "Au 2.010 4.005 43.588", "Au 0.007 4.003 45.782", "Au -0.004 1.981 38.909", "Au 6.016 4.004 39.315", "As 0.030 1.990 32.816", "Ga 2.003 6.032 34.302", "As 2.005 -0.002 35.749", "Ga 3.820 4.006 37.390", "Au 6.017 1.997 41.405", "Au 4.019 1.997 43.596", "Au 2.009 1.998 45.758", "Au 4.017 -0.001 41.359", "Au 2.010 8.012 43.575", "Au 0.004 8.010 45.777", "Au -0.007 6.031 38.911", "Au 6.016 0.001 39.283", "Au 0.005 6.005 47.954", "Au 6.016 6.003 50.133", "Au 4.014 6.002 52.306", "Au 2.021 6.002 54.470", "Au 6.016 4.000 47.967", "Au 4.012 3.999 50.142", "Au 2.011 3.998 52.306", "Au 0.017 3.998 54.470", "Au 0.005 1.997 47.954", "Au 6.016 1.996 50.133", "Au 4.014 1.995 52.306", "Au 2.021 1.995 54.470", "Au 6.016 8.008 47.968", "Au 4.012 8.006 50.141", "Au 2.011 8.005 52.306", "Au 0.017 8.005 54.470", "Au 4.012 6.005 47.954", "Au 2.009 6.003 50.131", "Au 0.007 6.002 52.306", "Au 6.028 6.002 54.470", "Au 2.009 4.000 47.968", "Au 0.006 3.999 50.142", "Au 6.018 3.998 52.306", "Au 4.024 3.998 54.470", "Au 4.012 1.996 47.954", "Au 2.009 1.996 50.131", "Au 0.007 1.995 52.306", "Au 6.028 1.995 54.470", "Au 2.009 8.008 47.964", "Au 0.005 8.006 50.141", "Au 6.018 8.005 52.306", "Au 4.024 8.005 54.470"]}, "notes_on_the_results": {"warnings": ["On some of the other sites r²SCAN's Fermi level reaches a band edge, which limits their shifts.", "In r²SCAN a site about halfway to the interior of GaAs differs from the like site there by −0.24 eV, so that reference depends on its depth or its neighbours.", "In r²SCAN the segregation energy from GaAs changes by +0.28 eV at the lower density, so the main value isn't a lone dopant's."]}, "run_times": ["r²SCAN relaxation in our DFT code, 14 runs (158 atoms): 329 to 1,270 s each on 16 vCPUs (AMD EPYC).", "search of the dopant's sites with the learned potential PET-MAD (158 atoms): 142 s on 16 vCPUs (Intel Xeon).", "r²SCAN single point in our DFT code, 11 runs (158 to 316 atoms): 367 to 840 s each on 32 vCPUs (AMD EPYC).", "HSE06 single point in our DFT code, 8 runs (158 atoms): 279 to 400 s each on 32 vCPUs (AMD EPYC).", "r²SCAN single point in our DFT code, 8 runs (158 atoms): 125 to 210 s each on 16 vCPUs (AMD EPYC).", "HSE06 single point in our DFT code, 3 runs (158 atoms): 7,764 to 13,079 s each on 60 vCPUs (Intel Xeon).", "r²SCAN relaxation in our DFT code, 6 runs (316 atoms): 314 to 612 s each on 32 vCPUs (AMD EPYC).", "r²SCAN band edges of a bulk crystal in our DFT code, 2 runs (2 atoms): 5 to 7 s each on 16 vCPUs (AMD EPYC).", "HSE06 band edges of a bulk crystal in our DFT code (2 atoms): 8 s on 16 vCPUs (AMD EPYC)."]}